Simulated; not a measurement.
{"formula": "DyVO4", "space_group": "I4_1/amd", "property": "the elastic constants, and the bulk, shear and Young's moduli", "method": {"name": "small strains, starting from the crystal as relaxed in AM05", "program": "VASP 6.6.1", "run_in": "AM05", "as_run": ["VASP strained the relaxed crystal, in AM05."], "in_general": "The cell is strained slightly along each independent direction, its atoms are relaxed, and the elastic constants are read from the stresses, in the ground state's own method and magnetic order. The moduli are Hill's means for a dense polycrystal at 0 K. They say how a perfect crystal gives at first, and nothing of when it yields or breaks. Our DFT code, VASP or ABINIT gives the forces and stresses, and our own scripts fit the constants to them. Outside our DFT code they also relax the atoms, and they correct VASP's stress for its cutoff.", "caveats": ["Our PAW files hold the 4f electrons of Dy in the core, as those of a trivalent ion, so its 4f moments and levels are left out unless a method treats that shell by name."]}, "notes": ["VASP strained the relaxed crystal, in AM05."], "caution": "Some of these results are doubtful; see the notes after them.", "values": {"bulk_modulus_in_GPa": 136, "shear_modulus_in_GPa": 52, "Young's_modulus_in_GPa": 138}, "structure": {"origin_choice": 2, "cell": {"a": 7.125, "c": 6.233}, "sites": [["Dy", "4a", 0, 0.75, 0.125], ["V", "4b", 0, 0.25, 0.375], ["O", "16h", 0, 0.0659, 0.1999]], "relaxed_in": "AM05", "starting_structure": "a measured one from the Crystallography Open Database"}, "notes_on_the_results": {"notes": ["Elastic constants in GPa (atoms relaxed under strains of about 1%, x along a and y in the plane of a and b): C₁₁ = 245, C₁₂ = 47.9, C₁₃ = 85.7, C₃₃ = 318, C₄₄ = 46.0, C₆₆ = 18.8.", "A polycrystal, by Hill's mean: bulk modulus 136 GPa, shear modulus 52.0 GPa, Young's modulus 138 GPa, Poisson's ratio 0.33. The crystal is so anisotropic that the mean is only a rough guide, since Reuss's and Voigt's bounds put the shear modulus between 42.6 and 61.4 GPa."]}, "run_times": {"this_calculation": ["The learned potential PET-OMat, finite-difference Hessian to precondition DFT's relaxation, 4 runs (12 atoms): 10 to 12 s each on 4 vCPUs (AMD EPYC), summing to 43 s.", "VASP, AM05 relaxation in a fixed cell for the elastic constants, 4 runs (12 atoms, 5×5×5 k-mesh): from 2.9 min (3 steps) to 4.2 min (4 steps) on 16 vCPUs (AMD EPYC), summing to 14 min.", "Together these used 3.7 vCPU-hours."]}}